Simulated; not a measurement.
{"formula": "MoC", "space_group": "P6_3/mmc", "property": "the elastic constants, and the bulk, shear and Young's moduli", "method": {"name": "small strains, starting from the crystal as relaxed in revTPSS", "program": "VASP 6.6.1", "run_in": "revTPSS", "as_run": ["VASP strained the relaxed crystal, in revTPSS."], "in_general": "The cell is strained slightly along each independent direction, its atoms are relaxed, and the elastic constants are read from the stresses, in the ground state's own method and magnetic order. The moduli are Hill's means for a dense polycrystal at 0 K. They say how a perfect crystal gives at first, and nothing of when it yields or breaks. Our DFT code, VASP or ABINIT gives the forces and stresses, and our own scripts fit the constants to them. Outside our DFT code they also relax the atoms, and they correct VASP's stress for its cutoff."}, "notes": ["VASP strained the relaxed crystal, in revTPSS."], "structure": {"cell": {"a": 2.986, "c": 10.714}, "sites": [["Mo", "4f", "1/3", "2/3", 0.6201], ["C", "2a", 0, 0, 0], ["C", "2c", "1/3", "2/3", 0.25]], "relaxed_in": "revTPSS", "starting_structure": "a calculated one from the Materials Project"}, "values": {"bulk_modulus_in_GPa": 348, "shear_modulus_in_GPa": 139, "Young's_modulus_in_GPa": 369}, "notes_on_the_results": {"notes": ["Elastic constants in GPa (atoms relaxed under strains of about 2%, x along a and y in the plane of a and b): C₁₁ = 517, C₁₂ = 173, C₁₃ = 330, C₃₃ = 483, C₄₄ = 189.", "A polycrystal, by Hill's mean: bulk modulus 348 GPa, shear modulus 139 GPa, Young's modulus 369 GPa, Poisson's ratio 0.32."]}, "run_times": {"this_calculation": ["The learned potential PET-OMat, finite-difference Hessian to precondition DFT's relaxation, 4 runs (8 atoms): 10 to 11 s each on 4 vCPUs (AMD EPYC), summing to 42 s.", "VASP, revTPSS relaxation in a fixed cell for the elastic constants, 2 runs (8 atoms, 3,703 k-points, 3 steps): 6.5 to 7.8 min each on 16 vCPUs (AMD EPYC).", "VASP, revTPSS relaxation in a fixed cell for the elastic constants, 2 runs (8 atoms, 3,703 k-points): 27 min (4 steps) and 30 min (5 steps) on 32 vCPUs (AMD EPYC).", "Together these used 34 vCPU-hours."]}}